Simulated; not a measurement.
{"formula": "Rb2SbB3O8", "space_group": "P2_1/c", "property": "point defect", "of": {"defect": "Si on B's site", "site": ["B", "4e", 0.0989, 0.1666, 0.7073]}, "method": {"name": "DD-RSH-CAM supercell at one k-point, with the atoms held where r²SCAN left them after a search in PBEsol, and corrected for its size", "program": "VASP 6.6.1, with our DFT code for the band gap and the permittivities, and pydefect 0.10.1 for the correction", "known_error": "Seventeen donors' levels were 0.19 eV from measured ones on average, but the six deeper than 0.1 eV were 0.4 off and the worst 1.7."}, "notes": ["Charges from +1 to −1 were calculated, in a supercell of 112 atoms whose images lie 11.5 Å apart. There, at one mean-value k-point, away from Γ, VASP relaxed twelve defect structures with PBEsol, and then, with r²SCAN, the best at each charge that the defect held. A relaxation stops, often at its first step in the second functional, once it is predicted to gain under 4 meV more in the first or 8 meV in the second, and that gain is counted. One that runs out of steps may have up to 50 meV left. The size correction (after Kumagai and Oba) uses a static permittivity of 6.2 to 7.1 by axis. Of three sites it is on the one that is lowest at a charge of +1, by 0.62 and 2.27 eV in PBEsol. Its other charges were started only there, and on another site its levels may differ.", "VASP then ran DD-RSH-CAM on three of the defect's structures and on the perfect cell, with the atoms held. Those are the states that were stable in r²SCAN or might become so, and the hybrid hasn't tested any other charge. The valence-band top is the perfect cell's highest level, moved by r²SCAN's step from its k-point to the true top, and the gap of 8.3 eV is DD-RSH-CAM's by our DFT code. These values leave out spin–orbit coupling, which hardly changes the ground state's gap. DD-RSH-CAM's share of exact exchange falls from 100% at short range to 37% at long range, which is the inverse of the crystal's electronic permittivity, and is half way between at 0.3 Å.", "Only the nearest neighbours are listed, so longer bonds may be left out.", "In our tests on nine oxides of Zn, Cd or main-group metals, DD-RSH-CAM's gap was always wider than the measured one, by 0.7 eV on average. So this gap may be too wide, and levels may lie nearer one edge or both than is given.", "The remaining notes are on the crystal's structure and ground state.", "The gap in r²SCAN is typically 20 to 30% too narrow, by our tests."], "caution": "Some of these results are doubtful; see the notes after them.", "structure": {"cell": {"a": 5.97, "b": 11.368, "c": 11.376, "beta": 103.67}, "sites": [["Rb", "4e", 0.2103, 0.0995, 0.416], ["Rb", "4e", 0.2504, 0.0977, 0.0175], ["Sb", "4e", 0.3695, 0.6902, 0.7193], ["B", "4e", 0.0989, 0.1666, 0.7073], ["B", "4e", 0.2423, 0.7405, 0.4468], ["B", "4e", 0.3332, 0.5237, 0.2046], ["O", "4e", 0.0155, 0.736, 0.9015], ["O", "4e", 0.0479, 0.6526, 0.7068], ["O", "4e", 0.1507, 0.0499, 0.6631], ["O", "4e", 0.2907, 0.641, 0.1806], ["O", "4e", 0.3094, 0.2276, 0.7701], ["O", "4e", 0.3078, 0.6614, 0.5416], ["O", "4e", 0.4159, 0.7153, 0.8979], ["O", "4e", 0.4506, 0.5175, 0.7403]], "relaxed_in": "r²SCAN", "starting_structure": "a measured one from the Crystallography Open Database"}, "values": {"host_band_gap_eV": 8.3, "stable_charges": null, "transition_levels": [{"charges": "+1/-1", "above_valence_band_eV": null, "below_conduction_band_eV": null}]}, "ground_state": {"method": "r²SCAN", "program": "our DFT code", "energy_above_hull_meV_per_atom": 0, "magnetic_order": "none"}, "notes_on_the_results": {"notes": ["The study in r²SCAN has these doubts. At a charge of −1, but for the move of the conduction-band bottom to HSE06's, electrons are bound hardly more deeply than in the perfect crystal, if at all, and may lie on the host. So that charge isn't counted. Whether a charge more negative than +1 is stable isn't known, since that turns on an energy that this method can't give. The hybrid ran only on its structures, so a level beside a charge of −1 isn't settled here either.", "As the Fermi level rises through the gap, the defect's charge seems to go from +1 to −1. (+1/−1) isn't settled, and came out 6.26 eV above the valence-band top and 2.04 eV below the conduction-band bottom. It takes more than one electron at once (negative U), and there the charge 0 lies 0.82 eV higher.", "Counting from the valence-band top, the study from r²SCAN's energies, in HSE06's gap of 5.7 eV, has (+1/−1) at 4.07 eV. That puts (+1/−1) 1.60 eV below HSE06's conduction-band bottom. Not all of that study's levels are settled.", "At a charge of +1, it has 4 O at 1.61 Å, where B had 4 O at 1.46 to 1.49 Å. At a charge of −1, it has 4 O at 1.58 to 1.65 Å, where B had 4 O at 1.46 to 1.49 Å, and 3 O atoms have moved 0.8 to 1.0 Å off their sites.", "At a charge of −1, DD-RSH-CAM leaves a force of 2.1 eV/Å, net of any in the perfect cell, on an atom, so that state might gain up to some tenths of an eV by relaxing."]}, "run_times": {"this_property": ["Our DFT code, r²SCAN DFPT permittivity and Born charges with their ground state (56 atoms, 16 k-points, further k-points of its own for the field's response): 65 s on 16 vCPUs (Intel Xeon).", "Our DFT code, RPA@r²SCAN dielectric matrix at one q-point with its ground state (56 atoms, 2 k-points, 3,129 empty bands, 100 eV screening cutoff): 2.4 min on 16 vCPUs (AMD EPYC).", "Our DFT code, DD-RSH-CAM single point (56 atoms, 8 k-points): 4.7 min on 32 vCPUs (Intel Xeon).", "Our DFT code, DD-RSH-CAM's screened stand-in single point with band energies (56 atoms, 8 k-points, bands at 1 k-point): 5.6 min on 32 vCPUs (Intel Xeon).", "Our DFT code, r²SCAN single point (56 atoms, 16 k-points): 12 s on 16 vCPUs (Intel Xeon).", "Our DFT code, HSE06 single point with band energies (56 atoms, 8 k-points, bands at 1 k-point): 4.4 min on 32 vCPUs (Intel Xeon).", "Our DFT code, r²SCAN single point with band energies (56 atoms, 36 k-points, bands at 4 k-points): 16 s on 16 vCPUs (Intel Xeon).", "Our DFT code, r²SCAN DFPT Γ-point phonons, permittivity and Born charges with their ground state (56 atoms, 16 k-points, further k-points of its own for the field's response): 2.1 min on 16 vCPUs (AMD EPYC).", "pydefect, finite-size charge corrections, 13 runs: 2 to 4 s each on 4 vCPUs, summing to 32 s.", "Its runs, timed or not, include those on the perfect crystal, and the semilocal search for the defect's structures."]}}